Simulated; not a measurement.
{"formula": "C20H14BN", "space_group": "P2_1", "property": "relaxed structure and formation energy", "method": {"name": "r²SCAN+rVV10", "program": "dft", "known_error": "On molecular and organic crystals with hydrogen in our tests, none with a Hubbard U, it put 14 formation energies 0.1 eV per atom below their measured enthalpies, and made volumes 5% too small, on average. Its competing phases and elements may have used any of our builds. Put on one zero, their energies agreed within 0.13 meV per atom in nine of ten, but about one magnetic run in fifty ended in another state."}, "notes": ["A learned potential took the relaxation's first steps, and DFT finished it. No distortion of lower symmetry was looked for, except any that an order of spins or orbitals brings, so the crystal may be unstable against one.", "The hull is built from a list of measured and predicted phases of these elements, in the same method. Most of those were relaxed by a learned potential and then loosely by DFT, which in a few left the potential's cell as it was.", "The formation energy leaves out zero-point energy, which matters with so much hydrogen.", "The cohesive energy is relative to free atoms, and not to free molecules.", "An organic compound can lie far above the hull and still keep, since its bonds change only over high barriers.", "The groups are judged by their atoms' distances, and leave out bonds to metals.", "A label such as C1 counts that element's sites, in the structure's order.", "The formation energy is relative to graphite, H₂ molecules, α-rhombohedral B and N₂ molecules.", "Our list of phases has no other structure of this formula, so none was compared.", "In a crystal of molecules, the gap in r²SCAN+rVV10 was typically 35 to 45% narrower than by G₀W₀ in our tests."], "values": {"formation_energy_eV_per_atom": -0.012, "energy_above_hull_meV_per_atom": 192, "cohesive_energy_eV_per_atom": 5.51, "band_gap_eV": 2.26, "gap_is_direct": false, "least_direct_gap_eV": 2.34, "density_g_per_cm3": 1.39, "volume_Å3_per_atom": 9.25, "magnetic_order": "none", "covalent_groups_of_non_metals_per_formula_unit": {"C20H14BN": 1}, "dimensions_of_bonding": 0, "is_polar": true, "nearest_neighbours_Å": {"C–H": 1.08, "C–C": 1.35, "C–N": 1.39, "B–N": 1.46}, "neighbours": {"C1, C2, C3, C5, C8, C9, C12, C15, C16, C18, C19 and C20": "1 H at 1.08 to 1.09 Å and 2 C at 1.35 to 1.43 Å (C–C–C 119 to 124°)", "C4": "1 N at 1.40 Å and 2 C at 1.41 and 1.42 Å", "C6": "1 H at 1.08 Å, 1 C at 1.35 Å and 1 N at 1.39 Å (C–C–N 123°)", "C7, C10, C14 and C17": "3 C at 1.39 to 1.43 Å", "C11": "1 H at 1.08 Å, 1 C at 1.35 Å and 1 B at 1.51 Å (C–C–B 119°)", "C13": "2 C at 1.39 and 1.43 Å and 1 B at 1.54 Å", "H1, H2, H3, H4, H5, H6, H7, H8, H9, H10, H11, H12, H13 and H14": "1 C at 1.08 to 1.09 Å", "B": "1 N at 1.46 Å and 2 C at 1.51 and 1.54 Å", "N": "2 C at 1.39 and 1.40 Å and 1 B at 1.46 Å"}, "lowest_mixture_of_other_formulas": [{"formula": "CH4", "space_group": "I-43m", "share_of_atoms": 0.486, "formation_energy_eV_per_atom": -0.258, "structure_is_from": "the Materials Project"}, {"formula": "C", "share_of_atoms": 0.458}, {"formula": "BN", "space_group": "P6_3/mmc", "share_of_atoms": 0.056, "formation_energy_eV_per_atom": -1.409, "structure_is_from": "the Materials Project"}], "energy_above_that_mixture_meV_per_atom": 192}, "structure": {"cell": {"a": 8.046, "b": 6.235, "c": 13.313, "beta": 94.58}, "sites": [["C", "2a", 0.031, 0.0035, 0.2651], ["C", "2a", 0.0402, 0.1247, 0.6377], ["C", "2a", 0.0653, 0.772, 0.4112], ["C", "2a", 0.0766, 0.3548, 0.7858], ["C", "2a", 0.1005, 0.9626, 0.3618], ["C", "2a", 0.1146, 0.5759, 0.9349], ["C", "2a", 0.1125, 0.1609, 0.7357], ["C", "2a", 0.1657, 0.6122, 0.0324], ["C", "2a", 0.2201, 0.0016, 0.7831], ["C", "2a", 0.2564, 0.4589, 0.0953], ["C", "2a", 0.2887, 0.0245, 0.8788], ["C", "2a", 0.2998, 0.5, 0.1964], ["C", "2a", 0.3025, 0.261, 0.0502], ["C", "2a", 0.3915, 0.3499, 0.2566], ["C", "2a", 0.3915, 0.1117, 0.1103], ["C", "2a", 0.414, 0.5499, 0.628], ["C", "2a", 0.4387, 0.1508, 0.2129], ["C", "2a", 0.4436, 0.3917, 0.3588], ["C", "2a", 0.4602, 0.7467, 0.5852], ["C", "2a", 0.4652, 0.5026, 0.7263], ["H", "2a", 0.0479, 0.7, 0.8923], ["H", "2a", 0.0649, 0.1519, 0.23], ["H", "2a", 0.0685, -0.0253, 0.6015], ["H", "2a", 0.1208, 0.7382, 0.4864], ["H", "2a", 0.1377, 0.7672, 0.0635], ["H", "2a", 0.1848, 0.0801, 0.3982], ["H", "2a", 0.2429, 0.8602, 0.7383], ["H", "2a", 0.2645, 0.651, 0.2296], ["H", "2a", 0.3368, 0.4368, 0.5832], ["H", "2a", 0.3685, 0.8974, 0.9104], ["H", "2a", 0.408, 0.5431, 0.391], ["H", "2a", 0.4287, 0.9603, 0.0782], ["H", "2a", 0.419, 0.7848, 0.5077], ["H", "2a", 0.4312, 0.3513, 0.7595], ["B", "2a", 0.2479, 0.2219, 0.9381], ["N", "2a", 0.1467, 0.3867, 0.8847]], "relaxed_in": "r²SCAN+rVV10", "before_relaxation": {"source": "a measured one from the Crystallography Open Database", "space_group": "P2_1", "cell": {"a": 8.215, "b": 6.341, "c": 13.524, "beta": 95.51}, "sites": [["C", "2a", 0.0308, 0, 0.2632], ["C", "2a", 0.0444, 0.1321, 0.6395], ["C", "2a", 0.0601, 0.7767, 0.4084], ["C", "2a", 0.0761, 0.3546, 0.787], ["C", "2a", 0.0964, 0.9607, 0.359], ["C", "2a", 0.1134, 0.5706, 0.9362], ["C", "2a", 0.1139, 0.1661, 0.7383], ["C", "2a", 0.1645, 0.6064, 0.0324], ["C", "2a", 0.2207, 0.0097, 0.7855], ["C", "2a", 0.256, 0.4549, 0.0954], ["C", "2a", 0.2869, 0.03, 0.8805], ["C", "2a", 0.2975, 0.4942, 0.1951], ["C", "2a", 0.3015, 0.2615, 0.0499], ["C", "2a", 0.3903, 0.3463, 0.2541], ["C", "2a", 0.3906, 0.116, 0.1086], ["C", "2a", 0.4167, 0.5509, 0.6325], ["C", "2a", 0.4379, 0.1532, 0.211], ["C", "2a", 0.4414, 0.385, 0.3563], ["C", "2a", 0.4636, 0.7421, 0.5892], ["C", "2a", 0.4659, 0.508, 0.7296], ["H", "2a", 0.0521, 0.6778, 0.9004], ["H", "2a", 0.058, 0.1265, 0.231], ["H", "2a", 0.0706, 0.007, 0.6057], ["H", "2a", 0.1068, 0.7513, 0.4743], ["H", "2a", 0.1391, 0.7384, 0.0604], ["H", "2a", 0.168, 0.0614, 0.392], ["H", "2a", 0.2458, 0.888, 0.7489], ["H", "2a", 0.2634, 0.6215, 0.2239], ["H", "2a", 0.3509, 0.4523, 0.5938], ["H", "2a", 0.3579, 0.9249, 0.9103], ["H", "2a", 0.409, 0.5114, 0.3867], ["H", "2a", 0.4212, 0.9871, 0.0797], ["H", "2a", 0.4286, 0.7713, 0.5216], ["H", "2a", 0.435, 0.3785, 0.7577], ["B", "2a", 0.245, 0.2251, 0.9385], ["N", "2a", 0.1455, 0.3843, 0.886]]}}, "measured": ["Measured at 153 K: a = 8.215 Å, b = 6.341 Å, c = 13.524 Å and β = 95.51° (Zhang et al., The Journal of organic chemistry, 2019; COD 4037637). The relaxed volume is 5.1% smaller. In the measured cell, the relaxed fractional coordinates put every atom but H within 0.07 Å of its measured place, and every H within 0.23 Å. A measured place of H is often rough, above all where it was found with X-rays, which hardly see H and put it too near the atom that it is bonded to."], "notes_on_the_results": {"notes": ["Its volume ends 5% smaller than in the measured structure from which it began. The calculation leaves out thermal and zero-point expansion.", "The strongest bonds, judged by their lengths, form separate C₂₀H₁₄BN groups, and the shortest contact between those is H–H at 2.16 Å. Between atoms other than H it is C–C at 3.24 Å.", "No moments survive from a start with parallel spins.", "The band gap is indirect, from the zone-boundary point k = (0.5, 0, −0.5) to the zone-boundary point k = (0, 0, 0.5). The least direct gap lies at a point near k = (0.27, 0, −0.4). Here k is in the reciprocal axes of the conventional cell."]}, "run_times": {"relaxation_and_ground_state": ["The learned potential PET-MAD, first guess at the structure, which DFT may not use (72 atoms): 60 s on 4 vCPUs (AMD EPYC).", "r²SCAN+rVV10 single point (72 atoms, 18 k-points, spin-polarised): 25 s on 16 vCPUs (AMD EPYC).", "r²SCAN+rVV10 relaxation, 3 runs (72 atoms): from 13 s (18 k-points, 2 steps) to 34 s (18 k-points, 11 steps) on 16 vCPUs (AMD EPYC), summing to 75 s.", "r²SCAN+rVV10 single point with band energies, 3 runs (72 atoms, 18 k-points): from 16 s (bands at 11 k-points) to 25 s (bands at 42 k-points) on 16 vCPUs (AMD EPYC), summing to 60 s.", "Together these used 47 vCPU-minutes."]}}